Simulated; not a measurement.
{"formula": "CdAsO2F", "space_group": "P2_1/m", "property": "Bader charges", "method": {"name": "r²SCAN, with Bader's analysis of the density", "program": "our DFT code", "known_error": "In our tests on over 100 crystals, our DFT code's and VASP's mean charges of an element differed by 0.01 e in the median, and by about 0.3 e at most, in perchlorates, where our DFT code's match a calculation with all the electrons."}, "notes": ["A Bader charge is not an oxidation state: in a salt it's usually smaller, and in an alloy it also counts how the atoms share the space.", "Our own script averages the atoms' charges, and gives any maximum of the density on a bond between two like atoms of a non-metal or metalloid to those atoms.", "The remaining notes are on the crystal's structure and ground state.", "The gap in r²SCAN is typically 20 to 30% too narrow, by our tests."], "structure": {"cell": {"a": 5.581, "b": 3.874, "c": 7.049, "beta": 105.86}, "sites": [["Cd", "2e", 0.2201, 0.25, 0.4485], ["As", "2e", 0.1703, 0.25, 0.9221], ["O", "2e", 0.9355, 0.25, 0.064], ["O", "2e", 0.9921, 0.25, 0.6726], ["F", "2e", 0.5695, 0.25, 0.3688]], "relaxed_in": "r²SCAN", "starting_structure": "a calculated one from the Alexandria database"}, "values": {"mean_charges_e": {"Cd": 1.42, "As": 1.8, "O": -1.22, "F": -0.78}, "mean_basin_volumes_Å3": {"Cd": 14.8, "As": 17.4, "O": 12.8, "F": 15.5}}, "ground_state": {"method": "r²SCAN", "program": "our DFT code", "energy_above_hull_meV_per_atom": 57, "magnetic_order": "none"}, "run_times": {"this_property": ["Our DFT code, r²SCAN single point with Bader charges (10 atoms, 240 k-points): 25 s on 4 vCPUs (Intel Xeon)."]}}